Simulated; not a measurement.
{"formula": "Pb2SeS", "space_group": "R-3m", "property": "electric field gradients and quadrupole couplings", "method": {"name": "r²SCAN+rVV10", "program": "dft", "known_error": "In our tests on 74 crystals, 83 quadrupole couplings of various elements lay typically 10% from the measured ones, and within 25% four times in five, though small ones can be far off."}, "notes": ["The gradients are for atoms at rest. Vzz is the tensor's principal value of largest size. A coupling is the size of eQVzz/h, for the isotope's tabulated quadrupole moment Q (Stone, IAEA, INDC(NDS)-0833, 2021).", "Spin–orbit coupling is left out, which can move the gradients at and beside Pb. In our tests it moved some heavy elements' by next to nothing, and Bi's in Bi₂Se₃ by over half.", "We haven't compared a gradient at Pb with measurement, so the known error doesn't cover it.", "The remaining notes are on the crystal's structure and ground state.", "The ground state's two gaps alone don't show whether spin–orbit coupling has inverted the bands.", "Without spin–orbit coupling, the gap in r²SCAN+rVV10 of a compound of Pb, Bi or Po can be far wider than the real one, as it is in PbTe and Bi₂Te₃.", "With spin–orbit coupling a gap in r²SCAN+rVV10 is usually too narrow, unless the bands are inverted, so it needn't be nearer the real one than the gap without."], "caution": "The crystal's structure or ground state is in some doubt; see the notes after the results.", "values": {"sites": {"Pb": {"Vzz_1e21_V_per_m2": -0.116, "asymmetry": 0.0}, "Se": {"Vzz_1e21_V_per_m2": 1.86, "asymmetry": 0.0}, "S": {"Vzz_1e21_V_per_m2": -0.81, "asymmetry": 0.0, "Vzz_axis": "along c", "isotope": "33S", "quadrupole_coupling_size_MHz": 1.36, "highest_NQR_line_MHz": 0.679}}}, "structure": {"cell": {"a": 4.272, "c": 20.928}, "sites": [["Pb", "6c", 0, 0, 0.2469], ["Se", "3a", 0, 0, 0], ["S", "3b", 0, 0, 0.5]], "relaxed_in": "r²SCAN+rVV10", "starting_structure": "a calculated one from the Materials Project"}, "ground_state": {"method": "r²SCAN+rVV10", "program": "dft", "energy_above_hull_meV_per_atom": 4, "magnetic_order": "none"}, "notes_on_the_results": {"notes": ["By Löwdin's projections, S's p orbital along the axis of Vzz holds 1.58 electrons, and the two across it 1.56 each on average. These counts move charge from anions to cations, so they compare only between sites with like neighbours, and to about 0.03 electron. In our tests an imbalance of under 0.2 electron followed the gradient poorly.", "The remaining notes are on the crystal's structure and ground state.", "Learned potentials relaxed some other structures of this formula and put them higher, and DFT didn't calculate them, so one may still be lower."]}, "run_times": {"this_property": ["r²SCAN+rVV10 single point with electric field gradients (4 atoms, 392 k-points): 15 s on 4 vCPUs (Intel Xeon).", "r²SCAN+rVV10 single point (4 atoms, 392 k-points): 14 s on 4 vCPUs (Intel Xeon).", "Together these used 1.9 vCPU-minutes."]}}